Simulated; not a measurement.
{"formula": "NaNbSe2", "space_group": "P6_3/mmc", "property": "effective masses", "method": {"name": "r²SCAN without spin–orbit coupling or phonons, as the bare bands' conductivity masses, averaged over each edge's carriers at 300 K", "program": "The DFT code and BoltzTraP2 26.3.1", "known_error": "In our tests against HSE06 with spin–orbit coupling, r²SCAN's mean masses were 8% off for the electrons of 12 semiconductors and 13% off for the holes of nine, which were mostly too light."}, "notes": ["A carrier's mass is the harmonic mean over directions.", "The distance to the next band is the least at one k-point, among the states within 0.1 eV of the edge.", "Coordinates of k are in the reciprocal axes of the conventional cell."], "values": {"electron_mass_mₑ": 0.62, "electron_masses_by_direction_mₑ": {"in the ab plane": 0.8, "along c": 0.43}, "electron_density_of_states_mass_mₑ": 2.1, "effective_density_of_conduction_states_at_300_K_per_cm3": 7.6e+19, "conduction_bottom_at": "near k = (0.16, 0.15, 0)", "distance_to_the_next_conduction_band_eV": 0.54, "hole_mass_mₑ": 0.74, "hole_masses_by_direction_mₑ": {"in the ab plane": 0.87, "along c": 0.57}, "hole_density_of_states_mass_mₑ": 0.75, "effective_density_of_valence_states_at_300_K_per_cm3": 1.6e+19, "valence_top_at": "Γ", "distance_to_the_next_valence_band_eV": 0.52}, "structure": {"cell": {"a": 3.565, "c": 14.838}, "sites": [["Na", "2a", 0, 0, 0], ["Nb", "2b", 0, 0, 0.25], ["Se", "4f", "1/3", "2/3", 0.1395]], "relaxed_in": "r²SCAN", "starting_structure": "a calculated one from the Materials Project"}, "ground_state": {"method": "r²SCAN", "program": "dft", "energy_above_hull_meV_per_atom": 0, "magnetic_order": "none"}, "notes_on_the_results": {"notes": ["The remaining notes are on the crystal's structure and ground state.", "At its size, the gap in r²SCAN is typically 20 to 40% too narrow, by our tests, and can be under half the real one."]}, "run_times": {"this_property": ["r²SCAN single point with band energies, 4 runs (8 atoms, 243 k-points): from 6 s (bands at 1 k-point) to 17 s (bands at 133 k-points) on 4 vCPUs (AMD EPYC), summing to 47 s.", "r²SCAN single point with band energies, 3 runs (8 atoms, 243 k-points): from 7 s to 9 s (both of those: bands at 320 k-points) on 16 vCPUs (AMD EPYC), summing to 24 s.", "BoltzTraP2, band interpolation and Boltzmann transport (8 atoms, 4 bands, 539 irreducible k-points): 35 s on 4 vCPUs (AMD EPYC).", "Together these used 12 vCPU-minutes."]}}